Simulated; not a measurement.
{"formula": "TaPtS5", "space_group": "Cmcm", "property": "relaxed structure and formation energy", "method": {"name": "r²SCAN+rVV10", "program": "dft", "known_error": "On layered crystals in our tests, it missed measured formation enthalpies by 0.08 eV per atom and volumes by 1.9% on average. Its competing phases and elements may have used any of our builds. Put on one zero, their energies agreed within 0.13 meV per atom in nine of ten, but about one magnetic run in fifty ended in another state."}, "notes": ["A learned potential took the relaxation's first steps, and DFT finished it. No distortion of lower symmetry was looked for, except any that an order of spins or orbitals brings, so the crystal may be unstable against one.", "The values with spin–orbit coupling rest on a further run, with no atom moved. All the others leave it out.", "The hull is built from a list of measured and predicted phases of these elements, in the same method. Most of those were relaxed by a learned potential and then loosely by DFT, which in a few left the potential's cell as it was.", "In our tests the cohesive energies of 22 transition metals missed by 0.4 eV per atom on average, and a compound carries its elements' errors in proportion.", "The states at the Fermi level are averaged over about 0.1 eV.", "A label such as S1 counts that element's sites, in the structure's order.", "The formation energy is relative to fcc Pt, bcc Ta and orthorhombic S₈.", "Our list of phases has no other structure of this formula, so none was compared."], "structure": {"cell": {"a": 3.376, "b": 12.066, "c": 13.569}, "sites": [["Pt", "4a", 0, 0, 0], ["Ta", "4c", 0, 0.4964, 0.25], ["S", "4c", 0, 0.846, 0.25], ["S", "8f", 0, 0.1026, 0.1486], ["S", "8f", 0, 0.3941, 0.0801]], "relaxed_in": "r²SCAN+rVV10", "before_relaxation": {"source": "a calculated one from the Open Quantum Materials Database", "space_group": "Cmcm", "cell": {"a": 3.389, "b": 13.031, "c": 13.673}, "sites": [["Pt", "4a", 0, 0, 0], ["Ta", "4c", 0, 0.4993, 0.25], ["S", "4c", 0, 0.8581, 0.25], ["S", "8f", 0, 0.0966, 0.1482], ["S", "8f", 0, 0.4033, 0.0836]]}}, "values": {"formation_energy_eV_per_atom": -0.678, "energy_above_hull_meV_per_atom": 63, "cohesive_energy_eV_per_atom": 4.94, "band_gap_eV": 0.0, "states_at_fermi_level_per_eV_per_atom": 0.19, "unenhanced_sommerfeld_coefficient_mJ_per_K2_per_mol_of_atoms": 0.44, "density_g_per_cm3": 6.44, "volume_Å3_per_atom": 19.74, "magnetic_order": "none", "formation_energy_with_spin_orbit_eV_per_atom": -0.676, "band_gap_with_spin_orbit_eV": 0.0, "states_at_fermi_level_with_spin_orbit_per_eV_per_atom": 0.19, "dimensions_of_bonding": 2, "is_polar": false, "nearest_neighbours_Å": {"Pt–S": 2.37, "Ta–S": 2.48}, "neighbours": {"Pt": "6 S (2 at 2.37 and 4 at 2.38 Å) [PtS₆ octahedron, angles 84 to 96°]", "Ta": "8 S (2 at 2.48, 4 at 2.53 and 2 at 2.61 Å)", "S1": "2 Ta at 2.48 Å (86° apart)", "S2": "1 Pt at 2.37 Å, 2 Ta at 2.53 Å and 1 S at 2.75 Å", "S3": "2 Pt at 2.38 Å and 1 Ta at 2.61 Å"}, "shortest_distances_of_other_pairs_Å": {"Pt–Pt": 3.38, "Ta–Ta": 3.38, "Pt–Ta": 3.79}, "lowest_mixture_of_other_formulas": [{"formula": "TaS3", "space_group": "P2_1/m", "share_of_atoms": 0.571, "formation_energy_eV_per_atom": -0.964, "structure_is_from": "the Materials Project"}, {"formula": "PtS2", "space_group": "P-3m1", "share_of_atoms": 0.429, "formation_energy_eV_per_atom": -0.444, "structure_is_from": "the Materials Project"}], "energy_above_that_mixture_meV_per_atom": 63}, "notes_on_the_results": {"notes": ["Through its 6 S, Pt shares edges with 2 Pt and 4 Ta. Through its 8 S, Ta shares faces with 2 Ta, and edges with 4 Pt.", "The strongest bonds, judged by their lengths, form layers, and the shortest contact between those is S–S at 3.64 Å.", "No lower state came from starting with parallel or opposed spins.", "Its electrons could fill whole bands, but these overlap the next by at least 1.52 eV."]}, "run_times": {"relaxation_and_ground_state": ["The learned potential PET-MAD, first guess at the structure, which DFT may not use (14 atoms): 13 s on 4 vCPUs (Intel Xeon).", "r²SCAN+rVV10 single point, 2 runs (14 atoms): 13 s (160 k-points, light settings) and 15 s (48 k-points, spin-polarised) on 4 vCPUs (AMD EPYC).", "r²SCAN+rVV10 single point, 9 runs (light settings): from 8 s (14 atoms, 225 k-points) to 32 s (28 atoms, 80 k-points, spin-polarised) on 16 vCPUs (AMD EPYC), summing to 3.1 min.", "r²SCAN+rVV10 relaxation, 2 runs (14 atoms): 24 s (320 k-points, 4 steps) and 26 s (225 k-points, 9 steps) on 16 vCPUs (AMD EPYC).", "r²SCAN+rVV10 single point with band energies (14 atoms, 225 k-points, bands at 188 k-points): 25 s on 16 vCPUs (AMD EPYC).", "r²SCAN+rVV10 single point with density of states (14 atoms, 96 k-points, 768-point k-mesh for the density of states): 16 s on 16 vCPUs (AMD EPYC).", "r²SCAN+rVV10+SOC single point with density of states (14 atoms, 96 k-points, 768-point k-mesh for the density of states): 34 s on 16 vCPUs (AMD EPYC).", "Together these used 85 vCPU-minutes."]}}